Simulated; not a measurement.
{"formula": "BaZnSbF", "space_group": "P4/nmm", "property": "band gap", "method": {"name": "HSE06, without phonons or spin–orbit coupling", "program": "dft", "known_error": "In our tests HSE06 gave no result for about one crystal in 500."}, "caution": "The crystal's structure or ground state is in some doubt; see the notes after the results.", "values": {"band_gap_eV": null}, "structure": {"origin_choice": 2, "cell": {"a": 4.446, "c": 9.798}, "sites": [["Ba", "2c", 0.25, 0.25, 0.351], ["Zn", "2a", 0.75, 0.25, 0], ["Sb", "2c", 0.25, 0.25, 0.8351], ["F", "2b", 0.75, 0.25, 0.5]], "relaxed_in": "r²SCAN", "starting_structure": "a measured one from the Crystallography Open Database"}, "ground_state": {"method": "r²SCAN", "program": "dft", "energy_above_hull_meV_per_atom": 0, "band_gap_eV": 0.0, "band_gap_with_spin_orbit_eV": 0.0, "magnetic_order": "none"}, "notes_on_the_results": {"notes": ["HSE06 gave no result. It could not be settled whether the bands cross in HSE06.", "The remaining notes are on the crystal's structure and ground state.", "The ground state's bands, in r²SCAN, touch or overlap only slightly, and that functional can close a real gap."]}, "run_times": {"this_property": ["HSE06 single point with band energies, 6 runs (8 atoms, 72 k-points): from 41 s (bands at 4 k-points) to 2.8 min (bands at 6 k-points) on 16 vCPUs, summing to 10 min."]}}